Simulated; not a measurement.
{"property": "adsorption energy", "adsorbate": "InMe3", "adsorbate_name": "trimethylindium", "adsorbate_formula": "C3H9In", "surface": "bare amorphous Al₂O₃", "series": ["Adsorption of the compounds MMe3 on bare amorphous Al₂O₃, changing the central atom M", "Adsorption of InMe3 on bare Al₂O₃, changing its form and face", "Adsorption of InMe3 on amorphous Al₂O₃, changing how the surface is ended"], "definition": "The energy of the slab with one adsorbate, less those of the relaxed clean slab and the free adsorbate, so that a negative one means binding. It has no zero-point, thermal or spin–orbit term.", "method": "Plane-wave PAW DFT, with a dipole correction and Gaussian smearing of 0.01 eV, extrapolated to none. r²SCAN+rVV10 relaxed the slabs at a cutoff of 570 eV with the Γ point. rev-vdW-DF2, RPBE-D3, HSE06-D3 and ωB97M-V are self-consistent single points on those structures, at 510 eV (570 for ωB97M-V). D3 is the dftd3 library's, with zero damping for RPBE and Becke–Johnson damping for HSE06. The free adsorbate is in a box, at Γ, relaxed from a conformer that the learned potential OrbMol chose. The DFT code's cutoffs are the middle of a smooth edge, and its single points have its search for lower electronic states. The slab's runs have no spin, and that with the adsorbate was tested for a magnetic state.", "slab": "The slab was cut from a glass that the learned potential PET-MAD-S 1.6 quenched from the melt, and that r²SCAN+rVV10 relaxed to zero stress. Its lower part is held, and carries three split water molecules. That potential placed the water, and annealed the slab, and r²SCAN+rVV10 then chose among several forms. Its cell has 36 Al, 57 O and 6 H, and one adsorbate on one side, which is 0.90 per nm².", "search": "The learned potential PET-MAD with D3 and another learned potential proposed poses from 240 starts and 48 further moves. DFT took a few steps in 12 trials, and went on to relax 3. The search was for the whole molecule, and didn't look for its reactions, whose products may lie much lower. Starts were put in contact, so a barrier may lie between the gas and a structure here.", "known_errors": "Against 25 measured energies of small molecules on bare MgO, TiO₂ and ZnO, r²SCAN+rVV10 passed our check. It missed them by 0.12 eV on average (20% of their mean), always binding too strongly, and changes between like cases by 0.08 eV (23%). The other methods' errors in the energies were 9% in rev-vdW-DF2, 17% in RPBE-D3, 24% in HSE06-D3 and 19% in ωB97M-V. None of those adsorbates had In, so this case counts as unchecked. In 76 adsorptions of molecules on silicon and, less often, its oxide and nitride, mostly weak ones, the mean differences from our values corrected to CCSD(T) were 8% (0.05 eV) for r²SCAN+rVV10, 10% for rev-vdW-DF2, 12% for ωB97M-V, 15% for RPBE-D3 and 17% for HSE06-D3. In 70 random cases, two searches that were at least as thorough as this one differed by over 0.05 eV in five (by up to 1.2 eV, or about 50%), and in a sixth only one of them found a minimum with the molecule whole. So a lower structure is missed in a few per cent or more. In 25 cases, 1.3 to 2 times the area moved the energy by 0.02 eV on average (1%), and 0.19 at most. In 27 cases on nine crystalline faces, a slab half as thick again moved it by 0.01 eV on average (1%) and 0.08 at most, but on rutile TiO₂(110) the thickness moved it by up to 0.3 eV (12%). ", "notes": ["This is one patch of 1.1 nm² of one glass, whose sites differ from each other and from other patches'."], "doubts": ["Some of these results are doubtful; see the notes after them."], "adsorption_energy_eV": {"r²SCAN+rVV10": -1.83, "rev-vdW-DF2": -1.61, "RPBE-D3": -1.52, "HSE06-D3": -1.86, "ωB97M-V": -1.73}, "agreement": "The 5 functionals agree on the sign. They span 0.34 eV, or 19% of r²SCAN+rVV10's value.", "lower_product_from_another_start": {"about": "So in r²SCAN+rVV10 the whole adsorbate is at best metastable. The barrier to this wasn't calculated and may be high, and other products may lie lower.", "binding": "It is split into C2H6In (bonded to the surface's O) and CH3 (bonded to the surface's Al). Within the adsorbate 1 In–C bond opened. Within the slab 1 Al–O bond opened and 2 Al–O bonds formed.", "energy_from_the_same_zero_eV": {"r²SCAN+rVV10": -2.36, "rev-vdW-DF2": -2.13, "RPBE-D3": -1.97, "HSE06-D3": -2.35, "ωB97M-V": -2.31}}, "in_r²SCAN+rVV10": {"geometry": {"about": "A bond here is a distance within 0.4 Å of the sum of two covalent radii, or 0.3 Å with H.", "binding": "1 of its C is bonded to 1 Al of the surface; its In is bonded to 1 O of the surface.", "bonds_to_the_surface": {"adsorbate C (which had bonds to 3 H and 1 In) to surface Al (which had bonds to 3 O)": {"ang": [2.02], "bond_index_ICOBI": [0.61]}, "adsorbate In (which had bonds to 3 C) to surface O (which had bonds to 2 Al)": {"ang": [2.19], "bond_index_ICOBI": [0.39]}}, "height_of_its_lowest_In_over_the_outermost_O_ang": 1.6, "its_most_changed_bonds_free_and_adsorbed_ang": {"In–C": [[2.169, 2.718], [2.169, 2.13], [2.169, 2.133]]}, "angles_free_and_adsorbed_deg": {"at its bonded In": [[119.3, 120.0, 120.7], [93.3, 102.4, 151.1]]}, "largest_move_in_the_slab_but_for_H_ang": {"Al": 0.56}, "shortest_distance_to_its_periodic_images_ang": 5.14}, "parts_of_the_energy_eV": {"straining_the_slab": 1.0, "straining_the_adsorbate": 1.94, "between_its_periodic_images_without_the_slab": -0.02, "joining_the_two_in_those_shapes": -4.75}, "rVV10's_term_within_the_whole_eV": -0.33, "bader_charges_e": {"net_on_the_adsorbate's_atoms": -0.03, "at_its_closest_bonds_before_and_after": {"adsorbate C (which had bonds to 3 H and 1 In)": [-0.38, -0.73], "surface Al (which had bonds to 3 O)": [2.54, 2.54], "adsorbate In (which had bonds to 3 C)": [1.23, 1.36], "surface O (which had bonds to 2 Al)": [-1.69, -1.63]}}, "dipole_of_the_free_adsorbate_debye": 0.01, "shift_of_the_vacuum_level_on_adsorption_eV": -0.68, "other_relaxed_structures": [{"binding": "Its In is near enough to the surface's O for a long or partial bond. Within the slab 1 Al–O bond formed.", "closest_bonds": ["adsorbate In (which had bonds to 3 C) to surface O (which had bonds to 3 Al), 2.53 Å"], "energy_from_the_same_zero_eV": -1.08}], "structure": {"about": "In Å, from the slab's nearest atom, with z along the outward normal.", "cell_ang": [[10.363, 0.0, 0.0], [-0.074, 10.699, 0.0], [0.0, 0.0, 31.0]], "adsorbate": ["In 1.33 2.14 1.56", "C 3.36 1.81 2.10", "H 3.42 1.45 3.13", "H 3.93 2.74 2.01", "H 3.79 1.06 1.44", "C 0.67 -0.48 1.84", "H 1.72 -0.76 1.95", "H 0.10 -1.42 1.92", "H 0.36 0.05 2.76", "C -0.54 3.12 1.84", "H -0.68 3.46 2.86", "H -0.61 3.97 1.16", "H -1.32 2.40 1.57"], "nearest_atoms_of_the_slab": ["Al 0.00 0.00 0.00", "O 1.09 1.36 -0.47", "O -1.83 4.90 -0.97", "O -1.70 0.07 -0.04", "O 3.40 -0.11 -1.19", "Al 2.59 1.54 -1.36", "O 3.30 3.08 -1.05", "O 0.59 -1.17 -1.25", "O -1.79 -2.52 -0.67", "O 6.29 0.30 -1.22", "Al 2.25 -1.43 -1.69", "Al -1.83 6.58 -1.25", "Al -2.72 3.86 -1.96", "Al 5.00 -0.75 -1.72"]}}, "orbital_levels_from_the_vacuum_eV": {"about": "A thin slab's edges differ from a thick crystal's, and may be those of either face. An empty level within 1.2 eV of the vacuum is left out.", "r²SCAN+rVV10": {"clean_slab_over_the_whole_zone": {"highest_filled": -7.2, "lowest_empty": -2.87}, "free_adsorbate": {"highest_filled": -6.04, "lowest_empty": -1.29}, "with_the_adsorbate_on_the_mesh": {"highest_filled": -5.98, "lowest_empty": -2.2, "shares_of_those_on_the_adsorbate": [0.12, 0.04]}}, "HSE06": {"clean_slab_over_the_whole_zone": {"highest_filled": -8.03, "lowest_empty": -2.64}, "free_adsorbate": {"highest_filled": -6.61, "lowest_empty": -1.21}, "with_the_adsorbate_on_the_mesh": {"highest_filled": -6.74, "lowest_empty": -1.96, "shares_of_those_on_the_adsorbate": [0.2, 0.05]}}}, "notes_on_the_results": {"doubts": ["It counts as whole, but has 1 In–C bond stretched by over 18%, and so has gone part of the way to a reaction."]}, "runs_below": "They are those on the slab with its adsorbate, and any that ran out of memory. The references' had like inputs, and are left out with their warnings. The first steps were stopped after six on purpose, which the DFT code can call a failure.", "run_times": ["relaxations with a learned potential, and not DFT (112 atoms): 54 s on one shared H100.", "search for poses with the learned potential PET-MAD-S 1.6.0 and D3 (112 atoms): 1,523 s on 16 vCPUs (AMD EPYC).", "r²SCAN+rVV10 first steps from several poses in the DFT code, 4 runs (112 atoms): 115 to 340 s each on 8 vCPUs (AMD EPYC).", "r²SCAN+rVV10 relaxation, 3 runs (112 atoms): 106 to 196 s each on 8 vCPUs (AMD EPYC).", "r²SCAN+rVV10 single point, 3 runs (112 atoms): 73 to 188 s each on 8 vCPUs (AMD EPYC).", "rev-vdW-DF2 and RPBE single points, 2 runs (112 atoms): 28 to 77 s each on 8 vCPUs (AMD EPYC, Intel Xeon).", "HSE06 single point, 2 runs (112 atoms): 179 to 266 s each on 8 vCPUs (AMD EPYC).", "ωB97M-V single point, 2 runs (112 atoms): 412 to 992 s each on 8 vCPUs (AMD EPYC, Intel Xeon)."]}